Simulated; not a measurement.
{"material": "amorphous ZrO₂ on In₂AsP", "family": "amorphous insulators on silicon, germanium and other cubic channels", "design": {"channel": "In2AsP", "host": "Zr", "guest": null, "share": 0.4, "nitrogen": 0}, "what": "one periodic stack of amorphous ZrO₂ and In₂AsP(001), with two interfaces", "formula": "In48Zr48As20O108P20", "method": "A stack is periodic, with two abrupt interfaces on In₂AsP(001), and has no native oxide, interlayer, hydrogen or fixed charge. Both of the channel's faces end in In. The insulator has just enough extra anions to take the electrons of the faces' cut bonds. The channel is an unstrained, ordered cell of eight atoms, and not a random alloy. The insulator was melted and quenched between the faces by the learned potential PET-MAD, with every mass set to 25 u, under restraints that keep the channel whole, its back bonds free of anions, the anions apart and the film unpolarised. Then r²SCAN relaxed it for up to about eight steps at one k-point, with the channel's inner planes held, and lined up the two sides by the potentials at their atoms. The insulator's edges are medians over 6 cells of the glass alone, which PET-MAD quenched and r²SCAN relaxed. They are from PBE0 with 1/ε∞ of exact exchange, in one snapshot of PET-MAD's zero-point and 300 K vibrations. The channel's edges are HSE06's at r²SCAN's lattice, with the valence edge raised as spin–orbit coupling raises r²SCAN's. The code is our DFT code, but for the channel's lattice and spin–orbit shift and the glass's ε∞, which are VASP's.", "check_against_measurements": {"summary": "This method failed its check, against internal photoemission from one group on 12 channels and photoemission from seven groups on silicon. Between channels, a change in the insulator's conduction edge over the channel's valence edge was 0.68 eV off (root mean square), where 0.5 was allowed and predicting no change gives 0.70. A change of insulator was 0.69 eV off for electrons, against 0.64, and 0.87 for holes, against 0.92. Without silica, both were about twice as far off as predicting no change. Against internal photoemission, the conduction edges of insulators other than silica lay 0.5 eV too low on silicon, on average, and 0.5 eV too high on germanium. Barriers for holes were 0.7 eV too high on average, and Al₂O₃'s and HfO₂'s on silicon 0.9 to 2.3 eV too high. Nine of the alloy channels weren't compared, SiGe among them. The channel's gap, which the barrier for electrons subtracts, is unchecked, as are the density, the permittivity and the bonds.", "properties": {}}, "caveats": ["The potential feels no long-range field, and it sets where the ions near the interface end up, and so the interface's dipole. Melting eight pairs again in r²SCAN moved their mean barriers by up to 0.7 eV, and the standard errors leave that out.", "A stack has a gap if r²SCAN gives it over 0.3 eV at its one k-point. The others are averaged in, and the mean is unsound if they are the majority.", "By our own rule, a cell is partly crystallised if its cations' strongest Bragg peak is over half a perfect crystal's. Glassy ones have 0.15 to 0.4 of it, and some lie between.", "The hybrid's gaps of these glasses can miss those of real films by about 2 eV either way. Silica's is 9.9 eV against a measured 8.9 (Afanas'ev and Stesmans, 2000)."], "this_stack": {"electron_barrier_ev": 2.396, "hole_barrier_ev": 2.308, "r2scan_gap_at_one_k_point_ev": 1.46}, "mean_of_all_stacks": {"electron_barrier_ev": 2.43, "hole_barrier_ev": 2.275, "percent_with_a_gap": 100.0}, "partly_crystallised": false, "strongest_bragg_peak_of_the_cations": 0.241, "mean_atom_of_the_channel_faces": {"bonds_to_insulator_anions": 2.375, "bonds_to_insulator_cations": 0.188, "bonds_along_the_face": 0.0, "share_with_under_four_bonds": 0.0}, "largest_force_left_ev_angstrom": 0.079, "quench_ps": 13.8, "structure_from_learned_potential": {"lattice_angstrom": [[12.012, 0.0, 0.0], [0.0, 12.012, 0.0], [0.0, 0.0, 32.115]], "sites_fractional": [["In", 0.9904, 0.002, 0.4745], ["In", 0.2245, 0.2264, 0.4699], ["In", 0.026, 0.5136, 0.465], ["In", 0.245, 0.7749, 0.473], ["In", 0.4927, 0.9736, 0.4728], ["In", 0.7877, 0.3009, 0.4719], ["In", 0.5271, 0.5054, 0.4699], ["In", 0.7589, 0.7429, 0.4632], ["P", 0.1308, 0.3701, 0.4205], ["As", 0.3776, 0.1181, 0.425], ["P", 0.1241, 0.8902, 0.4225], ["As", 0.3718, 0.6255, 0.4291], ["P", 0.6329, 0.3739, 0.4228], ["As", 0.8774, 0.1387, 0.4248], ["P", 0.6309, 0.8776, 0.4222], ["As", 0.8863, 0.6222, 0.4169], ["In", 0.0052, 0.2506, 0.3737], ["In", 0.2487, 0.0037, 0.3743], ["In", 0.0126, 0.7592, 0.3744], ["In", 0.2519, 0.5033, 0.3757], ["In", 0.5036, 0.2474, 0.3763], ["In", 0.7492, 0.0078, 0.3758], ["In", 0.5031, 0.7479, 0.3771], ["In", 0.7461, 0.5006, 0.3732], ["P", 0.125, 0.125, 0.3273], ["As", 0.375, 0.375, 0.3273], ["P", 0.125, 0.625, 0.3273], ["As", 0.375, 0.875, 0.3273], ["P", 0.625, 0.125, 0.3273], ["As", 0.875, 0.375, 0.3273], ["P", 0.625, 0.625, 0.3273], ["As", 0.875, 0.875, 0.3273], ["In", 0.004, 0.0, 0.2805], ["In", 0.246, 0.25, 0.2805], ["In", 0.004, 0.5, 0.2805], ["In", 0.246, 0.75, 0.2805], ["In", 0.504, 0.0, 0.2805], ["In", 0.746, 0.25, 0.2805], ["In", 0.504, 0.5, 0.2805], ["In", 0.746, 0.75, 0.2805], ["P", 0.125, 0.375, 0.2338], ["As", 0.375, 0.125, 0.2338], ["P", 0.125, 0.875, 0.2338], ["As", 0.375, 0.625, 0.2338], ["P", 0.625, 0.375, 0.2338], ["As", 0.875, 0.125, 0.2338], ["P", 0.625, 0.875, 0.2338], ["As", 0.875, 0.625, 0.2338], ["In", 0.004, 0.25, 0.187], ["In", 0.246, 0.0, 0.187], ["In", 0.004, 0.75, 0.187], ["In", 0.246, 0.5, 0.187], ["In", 0.504, 0.25, 0.187], ["In", 0.746, 0.0, 0.187], ["In", 0.504, 0.75, 0.187], ["In", 0.746, 0.5, 0.187], ["P", 0.125, 0.125, 0.1403], ["As", 0.375, 0.375, 0.1403], ["P", 0.125, 0.625, 0.1403], ["As", 0.375, 0.875, 0.1403], ["P", 0.625, 0.125, 0.1403], ["As", 0.875, 0.375, 0.1403], ["P", 0.625, 0.625, 0.1403], ["As", 0.875, 0.875, 0.1403], ["In", 0.0058, 0.0028, 0.0925], ["In", 0.2449, 0.2497, 0.0899], ["In", 0.0101, 0.4978, 0.0893], ["In", 0.2397, 0.7507, 0.0943], ["In", 0.5011, 0.0101, 0.0941], ["In", 0.7451, 0.2508, 0.0929], ["In", 0.5033, 0.5002, 0.0937], ["In", 0.756, 0.7398, 0.0934], ["P", 0.1276, 0.3711, 0.0375], ["As", 0.3882, 0.1388, 0.041], ["P", 0.1357, 0.8822, 0.0454], ["As", 0.3475, 0.6033, 0.0489], ["P", 0.6335, 0.3875, 0.0465], ["As", 0.8724, 0.1253, 0.0455], ["P", 0.6268, 0.8743, 0.0548], ["As", 0.8825, 0.6229, 0.0386], ["In", 0.9842, 0.2579, 0.9936], ["In", 0.2993, 0.9662, 0.0017], ["In", 0.9941, 0.7825, 0.9985], ["In", 0.2652, 0.4777, 0.9842], ["In", 0.5014, 0.2944, 0.9948], ["In", 0.744, 0.9834, 0.0034], ["In", 0.4906, 0.7409, 0.0224], ["In", 0.7672, 0.477, 0.9918], ["Zr", 0.3224, 0.9011, 0.7524], ["O", 0.5007, 0.9961, 0.6219], ["O", 0.7044, 0.8602, 0.6078], ["Zr", 0.8413, 0.1544, 0.5702], ["O", 0.911, 0.8575, 0.5773], ["O", 0.4844, 0.9269, 0.7505], ["O", 0.047, 0.9061, 0.6542], ["Zr", 0.0066, 0.7625, 0.5345], ["O", 0.4445, 0.1005, 0.8766], ["O", 0.1681, 0.4891, 0.9325], ["O", 0.5858, 0.4621, 0.5332], ["Zr", 0.4966, 0.5647, 0.7044], ["O", 0.3119, 0.3195, 0.6896], ["O", 0.2668, 0.9102, 0.6883], ["O", 0.8446, 0.9907, 0.6557], ["Zr", 0.033, 0.137, 0.8845], ["O", 0.4242, 0.8579, 0.9801], ["O", 0.428, 0.4336, 0.9629], ["Zr", 0.8324, 0.581, 0.6857], ["O", 0.9337, 0.482, 0.651], ["Zr", 0.7938, 0.131, 0.8197], ["Zr", 0.1954, 0.442, 0.7345], ["O", 0.9344, 0.5756, 0.9056], ["Zr", 0.669, 0.0207, 0.6381], ["Zr", 0.339, 0.0323, 0.6517], ["O", 0.6064, 0.2589, 0.947], ["O", 0.5086, 0.6613, 0.7587], ["O", 0.2627, 0.0344, 0.9461], ["O", 0.6239, 0.6858, 0.8949], ["O", 0.8768, 0.3191, 0.5828], ["O", 0.1051, 0.4295, 0.5978], ["O", 0.1458, 0.6704, 0.8674], ["O", 0.9832, 0.9779, 0.8943], ["Zr", 0.9972, 0.0784, 0.6637], ["O", 0.7045, 0.8312, 0.7703], ["O", 0.6404, 0.0768, 0.7921], ["O", 0.2657, 0.7476, 0.7347], ["O", 0.6615, 0.8987, 0.9424], ["Zr", 0.625, 0.7488, 0.6476], ["O", 0.5626, 0.6636, 0.9717], ["O", 0.0508, 0.8169, 0.7398], ["Zr", 0.1993, 0.2754, 0.6375], ["Zr", 0.5167, 0.1499, 0.8262], ["O", 0.132, 0.4199, 0.6766], ["O", 0.5945, 0.9028, 0.5281], ["O", 0.8056, 0.2838, 0.7943], ["O", 0.0336, 0.0604, 0.7233], ["Zr", 0.0757, 0.5204, 0.8846], ["Zr", 0.461, 0.3428, 0.6412], ["O", 0.3193, 0.315, 0.5164], ["O", 0.3581, 0.5066, 0.7359], ["O", 0.8549, 0.7862, 0.8856], ["Zr", 0.8117, 0.845, 0.8223], ["O", 0.4349, 0.5077, 0.6492], ["Zr", 0.9308, 0.3992, 0.8116], ["O", 0.1233, 0.1067, 0.5038], ["O", 0.7254, 0.1936, 0.6252], ["O", 0.1789, 0.0975, 0.6459], ["Zr", 0.3415, 0.6416, 0.7798], ["O", 0.0652, 0.7708, 0.9417], ["O", 0.8612, 0.6409, 0.7432], ["Zr", 0.3769, 0.1998, 0.5627], ["Zr", 0.814, 0.935, 0.917], ["O", 0.4174, 0.8688, 0.8894], ["O", 0.8717, 0.1857, 0.8731], ["O", 0.8528, 0.9938, 0.7839], ["Zr", 0.6613, 0.6153, 0.5482], ["O", 0.7783, 0.0903, 0.9454], ["Zr", 0.8918, 0.8355, 0.636], ["Zr", 0.6828, 0.654, 0.7679], ["Zr", 0.1366, 0.0535, 0.5652], ["O", 0.0188, 0.3869, 0.7522], ["O", 0.4057, 0.6613, 0.915], ["O", 0.6238, 0.641, 0.4862], ["O", 0.3031, 0.0242, 0.5816], ["O", 0.1102, 0.8896, 0.5404], ["O", 0.8634, 0.2088, 0.694], ["O", 0.7937, 0.4142, 0.7018], ["O", 0.7045, 0.5123, 0.9334], ["O", 0.1975, 0.2161, 0.574], ["O", 0.3719, 0.1915, 0.6298], ["Zr", 0.3993, 0.2438, 0.7376], ["O", 0.1997, 0.8813, 0.8737], ["Zr", 0.5307, 0.7979, 0.93], ["O", 0.5131, 0.2946, 0.7929], ["O", 0.3794, 0.8085, 0.597], ["O", 0.0024, 0.6206, 0.5764], ["O", 0.7724, 0.5074, 0.5721], ["O", 0.1801, 0.5641, 0.7804], ["O", 0.7176, 0.0431, 0.5769], ["Zr", 0.2345, 0.4339, 0.553], ["O", 0.7848, 0.6935, 0.643], ["O", 0.6348, 0.3847, 0.637], ["O", 0.2386, 0.2919, 0.7665], ["Zr", 0.6749, 0.3587, 0.5743], ["O", 0.5317, 0.3092, 0.7012], ["O", 0.6608, 0.2237, 0.8563], ["O", 0.2048, 0.1332, 0.8631], ["O", 0.7588, 0.9756, 0.8575], ["O", 0.9755, 0.5599, 0.8156], ["O", 0.335, 0.8017, 0.8068], ["O", 0.4511, 0.0843, 0.5272], ["O", 0.0407, 0.3654, 0.855], ["O", 0.1953, 0.9919, 0.7795], ["O", 0.3714, 0.1268, 0.7913], ["Zr", 0.7782, 0.603, 0.8837], ["O", 0.0316, 0.1164, 0.8126], ["O", 0.979, 0.819, 0.8152], ["Zr", 0.9473, 0.4556, 0.5597], ["Zr", 0.6355, 0.9677, 0.7405], ["Zr", 0.6441, 0.3873, 0.823], ["Zr", 0.1432, 0.7854, 0.6865], ["Zr", 0.0811, 0.5629, 0.6394], ["O", 0.8667, 0.0454, 0.5222], ["O", 0.9881, 0.7037, 0.6595], ["Zr", 0.3757, 0.6522, 0.6133], ["O", 0.8725, 0.8896, 0.9757], ["O", 0.6455, 0.8849, 0.6842], ["O", 0.3169, 0.374, 0.6035], ["O", 0.902, 0.8491, 0.4917], ["O", 0.8862, 0.4302, 0.4986], ["Zr", 0.0317, 0.6557, 0.7678], ["O", 0.4691, 0.7034, 0.6717], ["Zr", 0.3112, 0.008, 0.8913], ["O", 0.0882, 0.5986, 0.7118], ["O", 0.0429, 0.1982, 0.9388], ["O", 0.2197, 0.6675, 0.6444], ["O", 0.5639, 0.4627, 0.8683], ["Zr", 0.9558, 0.3478, 0.694], ["O", 0.7304, 0.2475, 0.5303], ["O", 0.1006, 0.676, 0.492], ["O", 0.6618, 0.62, 0.6994], ["O", 0.5154, 0.2857, 0.5816], ["Zr", 0.7047, 0.2688, 0.6818], ["O", 0.3807, 0.1006, 0.7079], ["O", 0.5591, 0.6652, 0.5951], ["Zr", 0.7478, 0.2385, 0.9217], ["O", 0.655, 0.4938, 0.7756], ["Zr", 0.3128, 0.7362, 0.8685], ["O", 0.9906, 0.0907, 0.5939], ["Zr", 0.0195, 0.9687, 0.7723], ["Zr", 0.7657, 0.9074, 0.5433], ["Zr", 0.5287, 0.544, 0.9225], ["O", 0.7931, 0.4536, 0.8492], ["Zr", 0.4429, 0.9263, 0.5609], ["O", 0.7759, 0.7305, 0.5322], ["Zr", 0.2006, 0.151, 0.8014], ["O", 0.3111, 0.578, 0.5625], ["O", 0.0916, 0.445, 0.52], ["O", 0.7539, 0.679, 0.8242], ["O", 0.3566, 0.5997, 0.8373], ["Zr", 0.0482, 0.81, 0.8847], ["O", 0.842, 0.3324, 0.9641], ["O", 0.3695, 0.8695, 0.5043], ["O", 0.6504, 0.103, 0.6974], ["O", 0.0372, 0.245, 0.6541]]}, "structure_after_r2scan": {"lattice_angstrom": [[12.012, 0.0, 0.0], [0.0, 12.012, 0.0], [0.0, 0.0, 32.115]], "sites_fractional": [["In", 0.991, 0.9975, 0.4786], ["In", 0.2175, 0.2248, 0.4704], ["In", 0.0225, 0.5085, 0.4657], ["In", 0.2413, 0.7703, 0.4699], ["In", 0.4896, 0.9747, 0.471], ["In", 0.7764, 0.2904, 0.4715], ["In", 0.5169, 0.4938, 0.4681], ["In", 0.7464, 0.737, 0.4603], ["P", 0.1289, 0.3684, 0.4201], ["As", 0.373, 0.1203, 0.4251], ["P", 0.1199, 0.89, 0.4221], ["As", 0.3684, 0.6214, 0.4278], ["P", 0.6283, 0.3684, 0.4208], ["As", 0.8779, 0.1328, 0.4263], ["P", 0.6262, 0.8775, 0.4204], ["As", 0.8837, 0.6189, 0.4176], ["In", 0.0017, 0.2474, 0.3744], ["In", 0.2466, 0.0024, 0.3747], ["In", 0.0097, 0.7567, 0.3752], ["In", 0.2487, 0.5006, 0.3753], ["In", 0.4997, 0.2442, 0.3755], ["In", 0.7503, 0.0077, 0.376], ["In", 0.5001, 0.7453, 0.3767], ["In", 0.7447, 0.4984, 0.3737], ["P", 0.125, 0.125, 0.3273], ["As", 0.375, 0.375, 0.3273], ["P", 0.125, 0.625, 0.3273], ["As", 0.375, 0.875, 0.3273], ["P", 0.625, 0.125, 0.3273], ["As", 0.875, 0.375, 0.3273], ["P", 0.625, 0.625, 0.3273], ["As", 0.875, 0.875, 0.3273], ["In", 0.004, 0.0, 0.2805], ["In", 0.246, 0.25, 0.2805], ["In", 0.004, 0.5, 0.2805], ["In", 0.246, 0.75, 0.2805], ["In", 0.504, 0.0, 0.2805], ["In", 0.746, 0.25, 0.2805], ["In", 0.504, 0.5, 0.2805], ["In", 0.746, 0.75, 0.2805], ["P", 0.125, 0.375, 0.2338], ["As", 0.375, 0.125, 0.2338], ["P", 0.125, 0.875, 0.2338], ["As", 0.375, 0.625, 0.2338], ["P", 0.625, 0.375, 0.2338], ["As", 0.875, 0.125, 0.2338], ["P", 0.625, 0.875, 0.2338], ["As", 0.875, 0.625, 0.2338], ["In", 0.004, 0.25, 0.187], ["In", 0.246, 0.0, 0.187], ["In", 0.004, 0.75, 0.187], ["In", 0.246, 0.5, 0.187], ["In", 0.504, 0.25, 0.187], ["In", 0.746, 0.0, 0.187], ["In", 0.504, 0.75, 0.187], ["In", 0.746, 0.5, 0.187], ["P", 0.125, 0.125, 0.1403], ["As", 0.375, 0.375, 0.1403], ["P", 0.125, 0.625, 0.1403], ["As", 0.375, 0.875, 0.1403], ["P", 0.625, 0.125, 0.1403], ["As", 0.875, 0.375, 0.1403], ["P", 0.625, 0.625, 0.1403], ["As", 0.875, 0.875, 0.1403], ["In", 0.0041, 0.004, 0.0928], ["In", 0.2443, 0.2492, 0.0898], ["In", 0.0086, 0.4975, 0.0893], ["In", 0.2392, 0.7504, 0.0943], ["In", 0.5011, 0.0093, 0.0944], ["In", 0.7451, 0.2501, 0.0927], ["In", 0.5026, 0.5002, 0.0933], ["In", 0.7552, 0.7396, 0.0933], ["P", 0.1239, 0.3685, 0.0372], ["As", 0.3869, 0.1361, 0.0409], ["P", 0.1317, 0.8812, 0.0458], ["As", 0.3419, 0.5984, 0.0489], ["P", 0.6301, 0.384, 0.046], ["As", 0.869, 0.1225, 0.0448], ["P", 0.6231, 0.8712, 0.0545], ["As", 0.8775, 0.6191, 0.0386], ["In", 0.9795, 0.2539, 0.9926], ["In", 0.296, 0.9627, 0.0029], ["In", 0.9865, 0.7818, 0.0001], ["In", 0.2596, 0.4758, 0.9835], ["In", 0.4973, 0.2902, 0.9941], ["In", 0.7382, 0.982, 0.0031], ["In", 0.4861, 0.7366, 0.0227], ["In", 0.7622, 0.472, 0.991], ["Zr", 0.3078, 0.8732, 0.7509], ["O", 0.4867, 0.9749, 0.6201], ["O", 0.6959, 0.8399, 0.6061], ["Zr", 0.824, 0.1467, 0.5703], ["O", 0.8993, 0.8473, 0.5754], ["O", 0.4665, 0.906, 0.7505], ["O", 0.029, 0.8926, 0.6565], ["Zr", 0.9903, 0.7581, 0.5292], ["O", 0.4353, 0.0882, 0.8768], ["O", 0.1572, 0.4802, 0.933], ["O", 0.5756, 0.4532, 0.5304], ["Zr", 0.4366, 0.6124, 0.7049], ["O", 0.3027, 0.3089, 0.6924], ["O", 0.2569, 0.8915, 0.6871], ["O", 0.8294, 0.9732, 0.6523], ["Zr", 0.0244, 0.1242, 0.8841], ["O", 0.4179, 0.853, 0.9805], ["O", 0.4209, 0.4277, 0.9624], ["Zr", 0.7804, 0.5444, 0.6898], ["O", 0.9165, 0.4781, 0.6603], ["Zr", 0.7823, 0.1169, 0.8195], ["Zr", 0.1838, 0.422, 0.7366], ["O", 0.9224, 0.5682, 0.9057], ["Zr", 0.6578, 0.0022, 0.637], ["Zr", 0.33, 0.0172, 0.6506], ["O", 0.6023, 0.2583, 0.946], ["O", 0.4886, 0.6424, 0.768], ["O", 0.2565, 0.0275, 0.9471], ["O", 0.6111, 0.6783, 0.8946], ["O", 0.8536, 0.3133, 0.5837], ["O", 0.076, 0.427, 0.5976], ["O", 0.1297, 0.66, 0.8686], ["O", 0.972, 0.9658, 0.893], ["Zr", 0.9808, 0.0604, 0.6636], ["O", 0.6933, 0.82, 0.7693], ["O", 0.6287, 0.0621, 0.7908], ["O", 0.3007, 0.7123, 0.7281], ["O", 0.6516, 0.8914, 0.9426], ["Zr", 0.6132, 0.7346, 0.6448], ["O", 0.5562, 0.6583, 0.972], ["O", 0.0772, 0.8014, 0.7425], ["Zr", 0.1959, 0.2569, 0.6414], ["Zr", 0.5096, 0.1377, 0.8268], ["O", 0.1186, 0.4065, 0.679], ["O", 0.5849, 0.8938, 0.5257], ["O", 0.7967, 0.2691, 0.7945], ["O", 0.0042, 0.0297, 0.7238], ["Zr", 0.0634, 0.5087, 0.8854], ["Zr", 0.4477, 0.347, 0.6444], ["O", 0.3128, 0.3036, 0.5185], ["O", 0.3389, 0.4929, 0.7385], ["O", 0.8455, 0.7784, 0.885], ["Zr", 0.7977, 0.8341, 0.822], ["O", 0.4282, 0.513, 0.6537], ["Zr", 0.9175, 0.3875, 0.8122], ["O", 0.1172, 0.1124, 0.506], ["O", 0.6972, 0.1807, 0.6218], ["O", 0.1681, 0.0716, 0.6387], ["Zr", 0.3181, 0.6139, 0.7868], ["O", 0.0566, 0.7613, 0.9434], ["O", 0.844, 0.6219, 0.7389], ["Zr", 0.3733, 0.1894, 0.5631], ["Zr", 0.8008, 0.9276, 0.9167], ["O", 0.4057, 0.8561, 0.8884], ["O", 0.8637, 0.1736, 0.8721], ["O", 0.8475, 0.9808, 0.7877], ["Zr", 0.6487, 0.6068, 0.5445], ["O", 0.769, 0.0847, 0.9451], ["Zr", 0.879, 0.8145, 0.6335], ["Zr", 0.6552, 0.6429, 0.77], ["Zr", 0.1266, 0.0523, 0.5673], ["O", 0.0034, 0.3757, 0.7527], ["O", 0.3927, 0.654, 0.9186], ["O", 0.6148, 0.6305, 0.482], ["O", 0.2971, 0.02, 0.5781], ["O", 0.0876, 0.9008, 0.5364], ["O", 0.8534, 0.1917, 0.6834], ["O", 0.7749, 0.3807, 0.7067], ["O", 0.6934, 0.5064, 0.9336], ["O", 0.191, 0.2193, 0.5765], ["O", 0.3611, 0.1829, 0.6307], ["Zr", 0.3928, 0.2272, 0.7375], ["O", 0.1864, 0.8698, 0.8765], ["Zr", 0.5212, 0.79, 0.9303], ["O", 0.5076, 0.2835, 0.793], ["O", 0.3506, 0.7905, 0.5836], ["O", 0.9665, 0.6136, 0.5605], ["O", 0.7561, 0.5003, 0.5706], ["O", 0.1578, 0.5505, 0.7803], ["O", 0.708, 0.0266, 0.5765], ["Zr", 0.2174, 0.4129, 0.5561], ["O", 0.7756, 0.6747, 0.6485], ["O", 0.6276, 0.3816, 0.6387], ["O", 0.2286, 0.2781, 0.7679], ["Zr", 0.6618, 0.3518, 0.5748], ["O", 0.5198, 0.2783, 0.6986], ["O", 0.6514, 0.2128, 0.8564], ["O", 0.1962, 0.1197, 0.8643], ["O", 0.7421, 0.9645, 0.8578], ["O", 0.9569, 0.549, 0.8146], ["O", 0.3024, 0.7765, 0.807], ["O", 0.451, 0.0797, 0.5271], ["O", 0.0309, 0.3566, 0.8551], ["O", 0.1909, 0.9811, 0.7781], ["O", 0.3667, 0.1171, 0.7915], ["Zr", 0.7659, 0.5914, 0.883], ["O", 0.029, 0.1029, 0.8122], ["O", 0.9621, 0.7973, 0.8099], ["Zr", 0.9301, 0.4486, 0.5565], ["Zr", 0.6183, 0.9513, 0.739], ["Zr", 0.6351, 0.3757, 0.8234], ["Zr", 0.1309, 0.7695, 0.6822], ["Zr", 0.0728, 0.5447, 0.6436], ["O", 0.856, 0.0417, 0.5217], ["O", 0.0013, 0.6968, 0.6444], ["Zr", 0.3625, 0.6413, 0.6064], ["O", 0.8644, 0.8853, 0.9753], ["O", 0.6311, 0.8699, 0.683], ["O", 0.2938, 0.3801, 0.6127], ["O", 0.8874, 0.8466, 0.4887], ["O", 0.8765, 0.4194, 0.4961], ["Zr", 0.0097, 0.6452, 0.766], ["O", 0.4472, 0.728, 0.6607], ["Zr", 0.3021, 0.997, 0.8924], ["O", 0.0787, 0.6034, 0.7093], ["O", 0.0333, 0.1862, 0.9384], ["O", 0.217, 0.6469, 0.6428], ["O", 0.5568, 0.4583, 0.8676], ["Zr", 0.9446, 0.332, 0.695], ["O", 0.714, 0.2393, 0.5296], ["O", 0.0971, 0.677, 0.489], ["O", 0.6183, 0.618, 0.7013], ["O", 0.4968, 0.2917, 0.584], ["Zr", 0.6888, 0.249, 0.6792], ["O", 0.3665, 0.0859, 0.7066], ["O", 0.5456, 0.6534, 0.5915], ["Zr", 0.7432, 0.2338, 0.9207], ["O", 0.6662, 0.4822, 0.7775], ["Zr", 0.2964, 0.7245, 0.8721], ["O", 0.9772, 0.0942, 0.5951], ["Zr", 0.0162, 0.9511, 0.7747], ["Zr", 0.7558, 0.8981, 0.5404], ["Zr", 0.5185, 0.5367, 0.9225], ["O", 0.7836, 0.4357, 0.8527], ["Zr", 0.4312, 0.9158, 0.5574], ["O", 0.7621, 0.7241, 0.5283], ["Zr", 0.196, 0.1372, 0.8022], ["O", 0.3014, 0.5546, 0.5582], ["O", 0.0829, 0.4308, 0.5194], ["O", 0.7366, 0.67, 0.8248], ["O", 0.3363, 0.5794, 0.8447], ["Zr", 0.0333, 0.7964, 0.8869], ["O", 0.8375, 0.3283, 0.9628], ["O", 0.363, 0.8711, 0.499], ["O", 0.6422, 0.0832, 0.6965], ["O", 0.0524, 0.2174, 0.6717]]}, "definitions": "The barrier for holes is the channel's valence edge less the insulator's, and that for electrons is the insulator's conduction edge less the channel's. By our own rule, the glass's valence edge passes over one filled level for every 20 anions, which in oxides usually puts it 0.2 to 0.7 eV under the highest, and with nitrogen can put it further. Its conduction edge passes over up to as many empty levels that are spread over fewer than ten atoms.", "run_times": ["r²SCAN and HSE06 on the channel's crystal in our DFT code (8 atoms): 118 s on 16 vCPUs (AMD EPYC).", "melt, quench and vibrations of the glass with PET-MAD, 6 runs (99 atoms): 888 to 1,535 s each on 4 vCPUs (AMD EPYC, Intel Xeon).", "r²SCAN relaxation of the glass in our DFT code, 6 runs (99 atoms): 70 to 394 s each on 16 vCPUs (AMD EPYC, Intel Xeon).", "levels of the glass in our DFT code, once with HSE06 and twice with dielectric-dependent PBE0, 6 runs (99 atoms): 195 to 486 s each on 16 vCPUs (AMD EPYC, Intel Xeon).", "melt and quench of the insulator on the channel with PET-MAD, 10 runs (244 atoms): 581 to 1,944 s each on 16 vCPUs (AMD EPYC, Intel Xeon).", "r²SCAN relaxation of the stack in our DFT code, 10 runs (244 atoms): 250 to 656 s each on 16 vCPUs (AMD EPYC, Intel Xeon)."]}